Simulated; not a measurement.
{"formula": "AuScSnS3", "space_group": "Pnma", "property": "large polarons", "method": {"name": "r²SCAN, by Fröhlich's model and Feynman's solution of it, from the band masses, the Born charges and the vibrations at Γ", "program": "dft", "known_error": "In our tests on six simple semiconductors and halides, the electrons' coupling lay within 20% of the value that follows from measurements in five (listed by Devreese, arXiv:cond-mat/0004497) and was half of it in CuCl (whose measured phonon we took from memory), and holes, edges of d or f bands and compounds of Pb, Bi or Po weren't tested."}, "notes": ["Spin–orbit coupling is left out. Where an edge is made of the levels of Au or Sn, other than s levels, it can change that carrier's mass severalfold, and the other values change with the mass.", "Masses are in electron masses, at the polar phonons' energy from each band edge, and α is the Fröhlich coupling. The model leaves out short-range forces, which can trap a carrier whatever its α.", "Here k is in the reciprocal vectors of the cell that is given."], "caution": "Some of these results are doubtful; see the notes after them.", "structure": {"cell": {"a": 9.774, "b": 3.814, "c": 14.372}, "sites": [["Au", "4c", 0.1848, 0.25, 0.145], ["Sc", "4c", 0.1549, 0.25, 0.4577], ["Sn", "4c", 0.0329, 0.25, 0.7997], ["S", "4c", 0.0055, 0.25, 0.606], ["S", "4c", 0.1716, 0.25, 0.9852], ["S", "4c", 0.2785, 0.25, 0.2929]], "relaxed_in": "r²SCAN", "starting_structure": "a calculated one from the Open Quantum Materials Database"}, "values": {"electron_frohlich_coupling": null, "electron_polaron_binding_meV": null, "electron_polaron_mass_m_e": null, "hole_frohlich_coupling": 0.878, "hole_polaron_binding_meV": 24, "hole_polaron_mass_m_e": 0.59, "mean_longitudinal_polar_phonon_meV": 27}, "ground_state": {"method": "r²SCAN", "program": "dft", "energy_above_hull_meV_per_atom": 31, "magnetic_order": "none"}, "notes_on_the_results": {"notes": ["ε∞ is 11.33 and ε₀ is 25.2, and 1/ε∞ − 1/ε₀, as a mean over directions, is 0.0478. The longitudinal polar modes that screen most lie between 9 and 45 meV. One mean stands for them only roughly.", "Electrons, at a point near k = (0, 0.45, 0): the conductivity mass is 0.42, and α uses ⟨√m⟩² = 0.50. Summed over the polar modes, α is 0.82, and with a mean phonon of 27 meV the length √(ħ/2mω) is 17.0 Å. The polaron is bound by 22.0 meV, and its mass is 0.50. With the band's anisotropy, the coupling is taken to add to the polaron's mass as α = 0.95 would in a round band. By direction and band, the masses run from about 0.29 to 2.1 or more, so one mass stands for them only roughly. None of these numbers for the electrons counts as a value, since in r²SCAN another valley at the zone-boundary point k = (0, 0.5, 0.5), or a flat stretch of the band, lies within 0.05 eV of their edge, and the model leaves that out.", "Holes, at a point near k = (0.13, 0.01, 0.02): the conductivity mass is 0.48, and α uses ⟨√m⟩² = 0.59. Summed over the polar modes, α is 0.88, and with a mean phonon of 27 meV the length √(ħ/2mω) is 15.5 Å. The polaron is bound by 24.0 meV, and its mass is 0.59. With the band's anisotropy, the coupling is taken to add to the polaron's mass as α = 1.06 would in a round band. By direction and band, the masses run from about 0.22 to 1.2 or more, so one mass stands for them only roughly.", "With so narrow a calculated gap, ε∞ and a light band's mass can be far off, and the polarons' values with them.", "The remaining notes are on the crystal's structure and ground state.", "In r²SCAN, a gap as narrow as this crystal's is often half the real one, or less."]}, "run_times": {"this_property": ["r²SCAN DFPT Γ-point phonons, permittivity and Born charges with their ground state (24 atoms, 48 k-points, further k-points of its own for the field's response): 5.0 min on 16 vCPUs (Intel Xeon).", "r²SCAN single point with band energies, 2 runs (24 atoms, 48 k-points): 51 s (bands at 99 k-points) and 71 s (bands at 393 k-points) on 16 vCPUs (Intel Xeon).", "r²SCAN single point with band energies, 4 runs (24 atoms, 48 k-points): from 27 s to 34 s (both of those: bands at 4 k-points) on 4 vCPUs (Intel Xeon), summing to 2.1 min.", "Together these used 2.0 vCPU-hours."]}}